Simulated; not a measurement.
{"formula": "Mg4P6N12Se", "space_group": "I-43m", "property": "Seebeck coefficient against doping and temperature", "of": {"carriers": "holes"}, "method": {"name": "Boltzmann equation at a constant relaxation time, on HSE06's bands with spin–orbit coupling, as our own script fitted them to its levels and r²SCAN's", "program": "The DFT code and BoltzTraP2 26.3.1", "known_error": "In our only tests with gaps over 1 eV in r²SCAN, on three oxides and TiCoSb, whose gaps reach 2.2 eV, it fell short of all 14 measured coefficients, typically by a third."}, "notes": ["BoltzTraP2 interpolated the bands from 40 k-points that symmetry leaves distinct, and misses further points near the edges by about 2 meV.", "Each mass is that of one parabolic band with as many holes and the same conductivity or Seebeck coefficient.", "While one sign of carrier conducts, the coefficient depends on how the relaxation time changes with energy, and not on its length. The second set of values has scattering in proportion to the density of states, which in doped crystals missed measurements by more, nearly always falling short, and sometimes had the wrong sign.", "Doping only moves the Fermi level in the static crystal's bands, which is crude at 10²¹ per cm³. Phonon drag and polarons are left out, and whether the crystal can be so doped or so heated isn't calculated.", "The remaining notes are on the crystal's structure and ground state.", "The gap in r²SCAN is typically 20 to 30% too narrow, by our tests."], "caution": "Some of these results are doubtful; see the notes after them.", "values": {"net_doping_per_cm3": [1e+18, 1e+19, 1e+20, 1e+21], "seebeck_coefficient_microvolt_per_K": {"300 K": [668, 471, 280, 126], "600 K": [792, 594, 397, 210], "900 K": [845, 647, 449, 254]}, "seebeck_coefficient_with_scattering_by_density_of_states_microvolt_per_K": {"300 K": [578, 380, 188, 30], "600 K": [702, 504, 307, 124], "900 K": [774, 576, 378, 189]}, "conductivity_over_relaxation_time_1e18_per_ohm_m_s": {"300 K": [0.009, 0.089, 0.85, 6.1], "600 K": [0.0045, 0.045, 0.44, 3.9], "900 K": [0.0031, 0.031, 0.31, 2.9]}, "fermi_level_below_the_valence_band_top_eV": {"300 K": [-0.14, -0.08, -0.01, 0.06], "600 K": [-0.36, -0.24, -0.12, 0.01], "900 K": [-0.6, -0.42, -0.25, -0.06]}, "conductivity_mass_in_electron_masses": {"300 K": [3.1, 3.2, 3.3, 4.6], "600 K": [6.3, 6.3, 6.4, 7.3], "900 K": [9.1, 9.1, 9.2, 9.9]}, "seebeck_mass_in_electron_masses": {"300 K": [3.9, 3.9, 4.0, 4.8], "600 K": [5.0, 5.0, 5.1, 5.2], "900 K": [5.1, 5.1, 5.1, 5.0]}, "highest_power_factor_over_relaxation_time_1e10_W_per_m_K2_s": {"300 K": 9.9, "600 K": 17, "900 K": 18}, "doping_at_that_power_factor_per_cm3": {"300 K": 7e+20, "600 K": 1e+21, "900 K": 1e+21}, "seebeck_coefficient_at_that_power_factor_microvolt_per_K": {"300 K": 147, "600 K": 210, "900 K": 254}, "gap_of_these_bands_eV": 6.26}, "structure": {"cell": {"a": 8.331}, "sites": [["Mg", "8c", 0.177, 0.177, 0.177], ["P", "12d", 0.25, 0.5, 0], ["N", "24g", 0.1436, 0.1436, 0.4202], ["Se", "2a", 0, 0, 0]], "relaxed_in": "r²SCAN", "starting_structure": "a guess, made by putting other elements into another crystal's structure, and relaxing or resizing it with learned potentials"}, "ground_state": {"method": "r²SCAN", "program": "dft", "energy_above_hull_meV_per_atom": 0, "magnetic_order": "none"}, "notes_on_the_results": {"notes": ["The bands are r²SCAN's, corrected by a fit to HSE06's own levels at 34 k-points. Near the edges the fit misses a point that is left out of it by about 5 meV, on average.", "The bands have a gap of 6.26 eV, against a gap of 5.52 eV in r²SCAN with spin–orbit coupling.", "Within 0.3 eV of their top, the valence bands have maxima at Γ (one valley, shared by 2 bands), at Γ (one valley, 0.12 eV lower), at H (one valley, 0.15 eV lower), at P (2 valleys, 0.23 eV lower) and further off at other points. Near the valence band's top the fit misses one of HSE06's own levels by 37 meV, so a valley there may be only the fit's, and the holes' masses and coefficients may be well off. Valleys with a barrier of under 15 meV between them count as one.", "The highest power factor is sought among the dopings of 10¹⁷ to 10²¹ per cm³ that give the coefficient the carriers' own sign, and leave the Fermi level within 0.5 eV of the gap. At 600 and 900 K it is still rising at one of those limits."]}, "run_times": {"this_property": ["r²SCAN+SOC single point with band energies, 4 runs (23 atoms, 32 k-points): from 11 s (bands at 4 k-points) to 47 s (bands at 57 k-points) on 16 vCPUs (AMD EPYC), summing to 89 s.", "Gaussian-process model of a hybrid's correction to the bands, 3 runs: 1 to 2 s each on 4 vCPUs (Intel Xeon), summing to 4 s.", "HSE06+SOC single point with band energies, 4 runs (23 atoms, 3×3×3 k-mesh, light settings): from 85 s (bands at 6 k-points) to 2.1 min (bands at 9 k-points) on 32 vCPUs (AMD EPYC), summing to 6.9 min.", "BoltzTraP2, band interpolation and Boltzmann transport (23 atoms, 30 bands, 40 irreducible k-points): 12 s on 4 vCPUs (Intel Xeon).", "BoltzTraP2, band interpolation and search for valleys (23 atoms, 30 bands, 40 irreducible k-points): 3 s on 4 vCPUs (Intel Xeon).", "Together these used 4.1 vCPU-hours."]}}